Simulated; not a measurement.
{"formula": "Sr2AgSb", "space_group": "Amm2", "property": "electric field gradients and quadrupole couplings", "method": {"name": "r²SCAN+rVV10", "program": "dft", "known_error": "In our tests on 74 crystals, 83 quadrupole couplings of various elements lay typically 10% from the measured ones, and within 25% four times in five, though small ones can be far off."}, "notes": ["The gradients are for atoms at rest. Vzz is the tensor's principal value of largest size. A coupling is the size of eQVzz/h, for the isotope's tabulated quadrupole moment Q (Stone, IAEA, INDC(NDS)-0833, 2021). A site's number counts its element's sites in the structure's order.", "Spin–orbit coupling is left out, which can move the gradients at and beside Sb. In our tests it moved some heavy elements' by next to nothing, and Bi's in Bi₂Se₃ by over half."], "caution": "Some of these results are doubtful; see the notes after them.", "values": {"sites": {"Sr1": {"Vzz_1e21_V_per_m2": 3.5, "asymmetry": 0.07, "isotope": "87Sr", "quadrupole_coupling_size_MHz": 25.8, "highest_NQR_line_MHz": 4.3}, "Sr2": {"Vzz_1e21_V_per_m2": -2.62, "asymmetry": 0.18, "isotope": "87Sr", "quadrupole_coupling_size_MHz": 19.3, "highest_NQR_line_MHz": 3.21}, "Ag": {"Vzz_1e21_V_per_m2": 13.5, "asymmetry": 0.25}, "Sb": {"Vzz_1e21_V_per_m2": -12.0, "asymmetry": 0.13, "Vzz_axis": "along b", "isotope": "121Sb", "quadrupole_coupling_size_MHz": 158, "highest_NQR_line_MHz": 47.2}}}, "structure": {"cell": {"a": 4.74, "b": 4.523, "c": 12.088}, "sites": [["Sr", "2a", 0, 0, 0], ["Sr", "2b", 0.5, 0, 0.2782], ["Ag", "2a", 0, 0, 0.7156], ["Sb", "2b", 0.5, 0, 0.5621]], "relaxed_in": "r²SCAN+rVV10", "starting_structure": "a calculated one from the Alexandria database"}, "ground_state": {"method": "r²SCAN+rVV10", "program": "dft", "energy_above_hull_meV_per_atom": 101, "magnetic_order": "none"}, "notes_on_the_results": {"notes": ["By Löwdin's projections, Sb's p orbital along the axis of Vzz holds 1.40 electrons, and the two across it 1.33 each on average. These counts move charge from anions to cations, so they compare only between sites with like neighbours, and to about 0.03 electron. In our tests an imbalance of under 0.2 electron followed the gradient poorly.", "At Sr1, Sr2 and Ag, a coarser mesh of k-points may change the gradient by up to a quarter, or by 0.04 × 10²¹ V/m² where it is small.", "The remaining notes are on the crystal's structure and ground state.", "Another structure of this formula, one built by analogy with a form of Sr₂AuSb, in space group Fm-3m, lies 16 meV per atom below the crystal.", "The ground state's bands, in r²SCAN+rVV10, touch or overlap only slightly, and that functional can close a real gap."]}, "run_times": {"this_property": ["r²SCAN+rVV10 single point with electric field gradients, 2 runs (4 atoms): 21 s (3,240 k-points) and 32 s (8,400 k-points) on 16 vCPUs.", "r²SCAN+rVV10 single point (4 atoms, 1,600 k-points): 21 s on 16 vCPUs (Intel Xeon).", "Together these used 20 vCPU-minutes."]}}